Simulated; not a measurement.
{"material": "Pm-3m BaZrO₃(100) on P6₃/mmc Ti(10-10)", "what": "A dielectric film's permittivity, and the inverse capacitance of its ideal interface, calculated in r²SCAN+rVV10", "check_against_measurements": "The interface capacitance from this method failed its check against measurements, so it is only an ideal, abrupt interface's and shouldn't be taken for a real device's. On six measured capacitors it did worse than guessing, being about 60 m²/F too low for two of amorphous Al₂O₃, for which sapphire stood in, and from 7 too low to 9 too high for the others. The permittivities were far better than guessing, but also missed the bars that were set beforehand: the static one through a few crystals with soft modes, and the electronic one narrowly.", "cell": {"method": "Both lattices are from r²SCAN+rVV10 in VASP, and the electrode is strained to fit the film. This is the pair's smallest fit, whose faces needn't be those that would grow. The learned potential PET-MAD, with D3's dispersion, relaxed 32 placings and chose the endings and how the two lie. r²SCAN+rVV10 in our DFT code then relaxed the stack to 0.01 eV/Å, within any symmetry that it nearly had, and with the electrode's last 3 Å held where that potential left it. The DFT runs have no spin. It wasn't searched for unstable modes, and nothing tests whether the two would react.", "film": {"bulk_lattice_lengths_A": [4.195, 4.195, 4.195], "atoms": 90, "thickness_between_outer_atoms_A": 23.3, "plane_at_the_interface_before_relaxing": "3 Zr and 6 O"}, "electrode": {"bulk_lattice_lengths_A": [2.93, 2.93, 4.638], "atoms": 32, "thickness_between_outer_atoms_A": 8.5, "plane_at_the_interface_before_relaxing": "4 Ti", "strain_in_the_plane": "+1.2% and −4.1%"}, "shortest_distance_across": "1.94 Å, from the electrode's Ti to the film's O"}, "definitions": "The permittivity is along the film's normal. For a film of thickness t, 1/C per area is t/(ε ε₀) plus this one interface's inverse capacitance, and a capacitor's other interface adds its own. t counts from where the film would begin if all its atoms had the density of its middle, and each Å by which that plane is moved into the film adds 11.29/ε m²/F. A negative value only means that the film acts thinner than t. The added oxide thickness is the same quantity in Å of SiO₂. The electrode's imperfect screening is included. A small part of that, the Fermi level's rise within its bands, was worked out from its levels outside the program. Here t counts from 0.89 Å above the electrode's highest atom. Our DFT code's own output counts t from the input's dielectric_boundary, midway between the two sides, and lacks that small part, so it prints another value.", "with_relaxed_ions": {"method": "r²SCAN+rVV10, on 5×3 k-points with 0.15 eV of Gaussian smearing. A charged sheet over the film draws in 3×10¹² holes per cm², and the values come from a straight line through the potential's change in the film. The ions relax in its field, at 0 K, with the film free along its normal and in shear but clamped in its plane. Constant forces cancel those that the first relaxation left. Electrons were tried first, with frozen ions, and gave no value.", "program": "Our DFT code (PAW, 500 eV)", "known_error": "The permittivity was a median of 4% from measurements at room temperature, on 39 crystals, but four of the five measured above 30 came out 18 to 110% too high. The inverse capacitance failed its check, and in trials on about 40 stacks a thicker film, a tighter relaxation or an electrode's finer k-mesh moved it by up to 0.8 m²/F, but for one that then fell into another structure. Along one direction, this crystal's permittivity was 37% too high in a stack and 42% in the bulk.", "warnings": ["Some of these results are doubtful; see the notes after them."], "errors_from_the_lines_bend_and_any_leak_alone": {"permittivity": 1.0, "inverse_capacitance_m2_per_F": 0.09}, "static_permittivity": 48.6, "inverse_interface_capacitance_m2_per_F": -0.4, "added_oxide_thickness_A": -0.1, "notes_on_the_results": {"warnings": ["The gate stack's results may be inaccurate because the permittivity varies by 2.9% near the middle of the film. Use a thicker film of one material.", "So high a permittivity rests on a soft mode, and is very sensitive to the lattice and the temperature."]}}, "with_frozen_ions": {"method": "r²SCAN+rVV10, on 5×3 k-points with 0.15 eV of Gaussian smearing. A charged sheet over the film draws in 3×10¹² holes per cm², and the values come from a straight line through the potential's change in the film. The ions are frozen. Electrons were tried first, with frozen ions, and gave no value.", "program": "Our DFT code (PAW, 500 eV)", "known_error": "The permittivity was 5% too high on average, against 36 measured crystals. This inverse capacitance wasn't compared with measurements. A k-mesh twice as fine moved it by up to 0.3 m²/F on ten electrodes. VASP repeated it within 0.5 on five of the six stacks that had a value in both codes.", "errors_from_the_lines_bend_and_any_leak_alone": {"permittivity": 0.04, "inverse_capacitance_m2_per_F": 0.3}, "electronic_permittivity": 4.53, "inverse_interface_capacitance_m2_per_F": -2.7, "added_oxide_thickness_A": -0.9}, "bulk_crystal": {"method": "The dielectric response of the film's bulk crystal in r²SCAN+rVV10, along the film's normal, at 0 K and in a fixed cell", "program": "our DFT code", "known_error": "Against measurements, the electronic value was 5% too high on average (41 crystals). The static one was a median of 5% off (43), but up to 60% too high where a mode is soft, and over three times too high in rutile.", "pressure_at_this_lattice_GPa": -0.2, "static_permittivity": 50.1, "electronic_permittivity": 4.51}, "structure": {"about": "As relaxed above. The first 90 atoms are the film's.", "cell_in_the_plane_A": [[4.195, 4.195], [-8.389, 4.195]], "symbols": "Ba O Zr O O Ba O Zr O O Ba O Zr O O Ba O Zr O O Ba O Zr O O Ba O Zr O O Ba O Zr O O Ba O Zr O O Ba O Zr O O Ba O Zr O O Ba O Zr O O Ba O Zr O O Ba O Zr O O Ba O Zr O O Ba O Zr O O Ba O Zr O O Ba O Zr O O Ba O Zr O O Ti Ti Ti Ti Ti Ti Ti Ti Ti Ti Ti Ti Ti Ti Ti Ti Ti Ti Ti Ti Ti Ti Ti Ti Ti Ti Ti Ti Ti Ti Ti Ti", "positions_A": "-4.20 4.18 39.57; -2.10 6.29 39.72; -2.10 6.28 37.68; -4.20 6.28 37.65; -2.10 4.19 37.65; -4.20 4.19 35.50; -2.10 6.28 35.53; -2.10 6.28 33.44; -4.20 6.28 33.44; -2.10 4.19 33.44; -4.20 4.19 31.33; -2.10 6.28 31.34; -2.10 6.28 29.24; -4.20 6.28 29.25; -2.10 4.19 29.24; -4.20 4.19 27.15; -2.11 6.29 27.15; -2.10 6.28 25.05; -4.20 6.28 25.04; -2.10 4.19 25.07; -4.21 4.19 22.97; -2.07 6.25 22.95; -2.11 6.29 20.86; -4.21 6.27 20.94; -2.10 4.19 20.75; -4.34 4.32 18.86; -2.38 6.56 18.80; -1.92 6.10 16.87; -4.11 6.19 16.42; -2.10 4.19 17.41; -8.39 4.19 39.57; 2.09 2.09 39.72; -6.30 6.28 37.68; -0.01 2.09 37.65; -6.30 4.19 37.65; -4.20 8.38 35.50; -6.30 6.28 35.53; 2.09 2.09 33.44; -0.01 2.09 33.44; -6.30 4.19 33.44; -0.01 -0.01 31.33; 2.09 2.09 31.34; 2.09 2.09 29.24; 0.00 2.09 29.25; -6.30 4.19 29.25; -0.01 -0.01 27.14; 2.09 2.09 27.15; 2.09 2.09 25.05; -0.01 2.09 25.04; -6.29 4.18 25.04; -0.01 -0.01 22.94; 2.09 2.09 22.97; 2.09 2.09 20.88; 0.01 2.10 20.94; -6.29 4.20 20.94; -4.20 8.38 18.59; 2.09 2.09 18.66; 2.09 2.09 16.39; -0.10 2.19 16.42; -6.20 4.09 16.42; 0.00 4.19 39.57; -2.11 2.09 39.72; -2.10 2.09 37.68; -0.01 6.28 37.64; 2.09 4.19 37.65; -0.01 4.19 35.50; -2.10 2.09 35.53; -2.10 2.09 33.44; -0.01 6.28 33.44; 2.09 4.19 33.44; -0.01 4.19 31.33; -2.10 2.09 31.34; -2.10 2.09 29.24; -0.01 6.28 29.24; 2.09 4.19 29.25; -0.01 4.19 27.15; -2.10 2.08 27.15; -2.10 2.09 25.05; -0.01 6.28 25.07; 2.09 4.19 25.04; 0.00 4.18 22.97; -2.14 2.13 22.95; -2.10 2.08 20.86; -0.01 6.28 20.75; 2.08 4.17 20.94; 0.13 4.05 18.86; -1.83 1.81 18.80; -2.28 2.27 16.87; -0.01 6.28 17.41; 1.99 4.28 16.42; -2.10 4.19 6.00; -2.63 6.81 6.81; -3.15 3.14 8.45; -3.67 5.74 9.33; -2.10 4.19 11.06; -2.62 6.80 11.87; -3.12 3.10 13.67; -3.85 5.84 14.53; -7.35 5.23 6.00; 0.52 3.66 6.81; -4.20 8.38 8.45; -0.54 2.63 9.33; -7.35 5.23 10.94; 0.50 3.69 11.90; -8.39 4.19 13.35; -0.35 2.53 14.53; -0.01 6.28 6.00; -4.72 4.71 6.81; -1.05 5.23 8.45; -5.76 3.65 9.33; -0.01 6.28 11.06; -4.70 4.69 11.90; -1.09 5.27 13.67; -5.85 3.84 14.53; -5.25 7.33 6.00; -1.58 1.56 6.81; -6.30 6.28 8.45; 1.55 4.72 9.33; -5.24 7.34 10.94; -1.58 1.57 11.87; -6.30 6.28 13.42; 1.65 4.53 14.53"}, "run_times": ["structure search with the learned potential PET-MAD and D3 (122 atoms): 336 s on 16 vCPUs (AMD EPYC).", "r²SCAN+rVV10 relaxation of the stack in our DFT code (122 atoms): 679 s on 16 vCPUs (AMD EPYC).", "r²SCAN+rVV10 gating of the stack with frozen ions in our DFT code, 2 runs (122 atoms): 583 to 686 s each on 16 vCPUs (AMD EPYC).", "r²SCAN+rVV10 gating of the stack with relaxed ions in our DFT code (122 atoms): 1,555 s on 32 vCPUs (AMD EPYC).", "r²SCAN+rVV10 dielectric response of the bulk crystal in our DFT code (5 atoms): 16 s on 16 vCPUs (AMD EPYC)."]}